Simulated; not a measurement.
{"material": "a (101) superlattice of rutile TiO₂ and HfO₂, with 1 and 3 planes of cations in turn, stress-free", "wanted": "its permittivity, soft modes and gap, as a capacitor's dielectric", "series": ["a (101) superlattice of rutile TiO₂ and another oxide, with 1 and 3 planes of cations in turn, stress-free: that oxide changes", "a (hkl) superlattice of rutile TiO₂ and HfO₂, with 1 and 3 planes of cations in turn, stress-free: the layers' plane changes", "a (101) superlattice of rutile TiO₂ and HfO₂, stress-free: the number of planes of each changes"], "method": "Plane-wave PAW DFT in VASP 6.6.1 (a patched build, r10), at 0 K and without spin, in a neutral periodic cell, Ti₄Hf₁₂O₃₂. It has a cutoff of 600 eV, mostly the GW potentials, a correction for Pulay stress, and 32 k-points, moved a quarter of a step off Γ. The learned potential PET-MAD searched for distortions from 34 shaken starts, and PBEsol relaxed its lowest 2 minima and went on from the lowest. Each functional relaxed the atoms and the lattice itself, and went on downhill wherever a vibration at Γ was unstable, alone or with a strain, whose stiffness was taken from the learned potential. So only distortions with this cell's period were tried. Force constants are by central differences: along all 141 directions in PBEsol, and along the soft and polar ones (19 in r²SCAN+rVV10 and 21 in the LDA) in the others, with PBEsol's between the rest. Optical permittivities and Born charges are by perturbation theory, which VASP doesn't have for meta-GGAs. So each permittivity that is labelled r²SCAN+rVV10 has that functional's structure and forces, but PBEsol's optical part and Born charges on that structure. For fields of 1 MV/cm, the atoms are relaxed at fixed strain under the field's forces on their zero-field Born charges, with the symmetry that the field leaves. Gaps are on a finer mesh through Γ. A hybrid's is for the r²SCAN+rVV10 structure, as PBEsol's gap there plus the hybrid's change from it on a coarse mesh. The dielectric-dependent hybrid is PBE0 with its share of exact exchange set to 1 over PBEsol's mean optical permittivity there.", "definitions": "Permittivities are relative and at fixed strain, for one domain with classical ions at 0 K, and have no part from moving walls, hopping defects or carriers. a, b and c are the conventional axes of the ideal rutile structure, as this cell deforms them. Where it shears them, values along a, b and c are along the three perpendicular directions that lie nearest to them. A mean is a third of the trace. A numerical range is for every force constant being 0.1 eV/Å² stiffer or softer, and a permittivity is given as over a value where a direction that carries a dipole is too flat to resolve. The permittivity between two fields is the change in electric displacement over the change in field, each applied to the relaxed cell. An axis's soft mode is the lowest transverse vibration that gives at least a tenth of the ions' permittivity along it, or else the one that gives most. Where several give about a tenth, a slight change in the forces can change which that is. A negative frequency is an imaginary one. A polar distortion is one that allows a polarisation which the ions on their ideal sites wouldn't, and may be only a dopant's off-centring. Shifts are from the nearest ideal sites, less the anions' mean shift. Their polarisation has no part from the electrons, and includes that of the atoms that move around a dopant or vacancy, which isn't ferroelectricity. Space groups hold within 0.012 Å, and coordinations are Hoppe's effective ones. A cell's framework is the bonds of the cations on Ti's sites, up to 1.3 times each one's mean length. The cell counts as its phase while it keeps most of the ideal framework's bonds, gains few others, and keeps roughly its shape, so it may be tilted, distorted, or rebuilt around a dopant.", "known_errors": ["Against measurements, where the first method is judged by marks that were set beforehand. In these checks alone, a cell with any polar distortion counts as having a 1/ε of 0, since none of the measured crystals is ferroelectric.", "1/ε of rutile, anatase, SnO₂ and GeO₂ at room temperature, in r²SCAN+rVV10, PBEsol and the LDA: 7 values are off by a mean 27%, 31% and 21%, or with signs −23%, −31% and −19% (mark 20%). That misses.", "1/ε of rutile, titanates and BaZrO₃ under 50 K, in r²SCAN+rVV10, PBEsol and the LDA: 6 values are off by a mean 32%, 49% and 31%, or with signs −27%, −49% and −2.7% (mark 20%). That misses.", "1/ε between undoped oxides or their axes, in r²SCAN+rVV10, PBEsol and the LDA: 20 changes are off by 23%, 24% and 26% of their mean size (mark 50%); the sign is right in 20, 20 and 20 of 20 (mark 80%). That passes. Scored again afterwards, with each polar cell's own permittivity: 20 changes are off by 24%, 26% and 26% of their mean size; the sign is right in 20, 19 and 20 of 20.", "SrTiO₃'s permittivity between ±1 MV/cm at room temperature, from a fit that is probably extrapolated, and which of two directions in rutile a field lowers more, in r²SCAN+rVV10, PBEsol and the LDA: 1 value is off by 39%, 54% and 17%, or with signs 39%, 54% and 17% (mark 30%); the sign is right in 1, 1 and 1 of 1 (mark 100%). That misses.", "Undoped oxides' soft modes at room temperature, in r²SCAN+rVV10, PBEsol and the LDA: 11 values are off by a mean 17%, 27% and 15%, or with signs −14%, −27% and −9% (mark 15%). That misses.", "Undoped oxides' lattice constants at room temperature, in r²SCAN+rVV10, PBEsol and the LDA: 12 values are off by a mean 0.2%, 0.3% and 1.2%, or with signs −0.2%, −0.3% and −1.2% (mark 0.5%). That passes.", "Undoped oxides' optical permittivity, which for the first method is PBEsol's on its structure, in r²SCAN+rVV10, PBEsol and the LDA: 7 values are off by a mean 15%, 16% and 15%, or with signs 15%, 16% and 15% (mark 10%). That misses.", "Undoped oxides' gaps, mostly optical ones, in HSE06, the dielectric-dependent hybrid, r²SCAN+rVV10, PBEsol and the LDA: 18 values are off by a mean 8%, 6%, 29%, 42% and 40%, or with signs −2.6%, 3.0%, −29%, −42% and −40% (mark 10%); 11 changes are off by 38%, 20%, 38%, 48% and 43% of their mean size (mark 50%); the sign is right in 10, 11, 10, 9 and 10 of 11 (mark 80%). That passes.", "No superlattice has a check against measurements.", "Undoped rutile TiO₂ is much too soft here. Its permittivity in r²SCAN+rVV10 is about 270 along a and 440 along c, against a measured 90 and 167 at room temperature, and 115 and 251 at 4 K (Samara and Peercy). So it probably turns polar too readily with strain or dopants. In PBEsol even the stress-free crystal distorts, by its vibration at (½, ½, ¼), which the real one doesn't.", "A ferroelectric cell's permittivity is that of one frozen domain. So a dopant or strain that makes it more polar can lower it here, and yet raise it at room temperature, by bringing the Curie point nearer. No such permittivity has a check against measurements.", "A finer k-mesh moved a soft mode's force constant by up to 0.1 eV/Å² in rutile, anatase and SrTiO₃, which is about 3% of a permittivity of 100, and 30% of one of 1,000. Equivalent axes can differ by as much. Four cases were repeated whole on finer meshes, which moved their gaps by under 1%.", "In the first 63 repeats in Quantum ESPRESSO, with other potentials, PBEsol's 1/ε differed by a median 3%. Soft crystals differed more: KTaO₃'s permittivity was about 330 here and 2,500 there, and BaO's 109 and 75.", "The learned potential slightly favours polar forms. Of the first 135 cells that were searched again from another seed, two ended lower, by 1 and 4 meV per formula unit. "], "doubts": ["Some of these results are doubtful; see the notes after them."], "static_permittivity_normal_to_the_layers": {"r²SCAN+rVV10": 33.1, "PBEsol": 36.0, "LDA": 34.4}, "static_permittivity_along_a_b_c": {"r²SCAN+rVV10": [28.4, 35.0, 33.5], "PBEsol": [29.2, 34.4, 35.7], "LDA": [31.4, 39.1, 35.5]}, "mean_static_permittivity": {"r²SCAN+rVV10": 32.3, "PBEsol": 33.1, "LDA": 35.4}, "principal_static_permittivities": {"r²SCAN+rVV10": [28.1, 33.8, 35.0], "PBEsol": [28.3, 34.4, 36.6], "LDA": [31.4, 35.5, 39.1]}, "optical_permittivity_along_a_b_c": {"PBEsol on the r²SCAN+rVV10 structure": [4.97, 5.07, 5.68], "PBEsol": [4.94, 5.03, 5.65], "LDA": [5.04, 5.13, 5.75]}, "normal to the layers": {"static_permittivity's_numerical_range": {"r²SCAN+rVV10": [32.8, 33.4], "PBEsol": [35.7, 36.4], "LDA": [34.1, 34.8]}, "permittivity_between_fields_of_±1_MV_per_cm": {"r²SCAN+rVV10": 33.0, "PBEsol": 36.0, "LDA": 34.4}, "polarisation_gained_in_each_field_uC_per_cm2": {"r²SCAN+rVV10": [2.84, 2.84], "PBEsol": [3.1, 3.1], "LDA": [2.95, 2.96]}, "energy_stored_in_each_field_J_per_cm3": {"r²SCAN+rVV10": [1.42, 1.42], "PBEsol": [1.55, 1.55], "LDA": [1.48, 1.48]}}, "soft_mode_along_a_b_c_per_cm": {"r²SCAN+rVV10": [224, 211, 258], "PBEsol": [216, 203, 249], "LDA": [215, 187, 251]}, "its_share_of_the_ions'_permittivity": {"r²SCAN+rVV10": [0.27, 0.1, 0.18], "PBEsol": [0.44, 0.2, 0.15], "LDA": [0.51, 0.19, 0.24]}, "the_cell's_lowest_and_highest_optical_vibration_per_cm": {"PBEsol": [73, 803]}, "gap_eV": {"r²SCAN+rVV10": 3.02, "PBEsol": 2.71, "LDA": 2.57, "HSE06": 4.26, "dielectric-dependent hybrid": 4.44}, "dielectric-dependent_hybrid's_share_of_exact_exchange": 0.191, "space_group": {"r²SCAN+rVV10": "Pc, with a polar distortion", "PBEsol": "Pc, with a polar distortion", "LDA": "Pc, with a polar distortion"}, "a_b_c_A": {"r²SCAN+rVV10": [4.766, 4.775, 3.154], "PBEsol": [4.778, 4.784, 3.149], "LDA": [4.732, 4.747, 3.129]}, "angles_deg": {"r²SCAN+rVV10": [90.0, 90.3, 90.0], "PBEsol": [90.0, 90.3, 90.0], "LDA": [90.0, 90.2, 90.0]}, "volume_per_formula_unit_A3": {"r²SCAN+rVV10": 35.9, "PBEsol": 35.98, "LDA": 35.14}, "mean_polar_shift_of_Ti_along_a_b_c_A": {"r²SCAN+rVV10": [0.142, 0.0, -0.071], "PBEsol": [0.156, 0.0, -0.077], "LDA": [0.127, 0.0, -0.063]}, "polarisation_of_the_ions'_shifts_by_formal_charges_uC_per_cm2": {"r²SCAN+rVV10": 8.2, "PBEsol": 8.8, "LDA": 7.5}, "what_explains_them_in_r²SCAN+rVV10": {"by_element": {"Ti": {"mean_bond_A": 1.95, "shortest_bond_A": 1.87, "coordination": 5.4, "largest_shift_A": 0.16, "mean_PBEsol_born_charge_along_a_b_c_e": [5.26, 5.75, 5.79]}, "Hf": {"mean_bond_A": 2.079, "shortest_bond_A": 2.066, "coordination": 6.0, "largest_shift_A": 0.09, "mean_PBEsol_born_charge_along_a_b_c_e": [5.41, 5.4, 6.62]}, "O": {"largest_shift_A": 0.13, "mean_PBEsol_born_charge_along_a_b_c_e": [-2.68, -2.75, -3.21]}}, "framework's_bonds": {"ideal": 96, "lost": 0, "new": 0}, "valence_edge": {"over_the_mean_potential_at_the_oxygen_cores_eV": 122.32, "elements'_shares": {"O": 0.99}}, "conduction_edge": {"over_the_mean_potential_at_the_oxygen_cores_eV": 125.35, "elements'_shares": {"Ti": 0.88, "O": 0.08}}}, "changes": {"from": "rutile TiO₂, stress-free", "1000 over the mean static permittivity": {"r²SCAN+rVV10": 27.9, "PBEsol": 28.1, "LDA": 24.2, "methods_agree_on_the_sign": "yes"}, "the gap, in eV": {"r²SCAN+rVV10": 0.81, "PBEsol": 0.84, "LDA": 0.73, "HSE06": 0.86, "dielectric-dependent hybrid": 1.44, "methods_agree_on_the_sign": "yes"}}, "r²SCAN+rVV10_structure": {"cell_A": [[0.0, 4.775, 0.0], [9.518, 0.0, 6.287], [9.546, 0.0, -6.33]], "fractional_positions": {"Ti": "0.4948 0.0018 0.2618; 0.0052 0.0018 0.0118; 0.4948 0.0018 0.7618; 0.0052 0.0018 0.5118", "Hf": "0.4980 0.2416 0.0024; 0.4980 0.2416 0.5024; 0.0020 0.2416 0.2524; 0.4998 0.4994 0.2494; 0.0002 0.4994 0.9994; 0.5023 0.7573 0.9971; 0.0020 0.2416 0.7524; 0.4998 0.4994 0.7494; 0.0002 0.4994 0.4994; 0.5023 0.7573 0.4971; 0.9977 0.7573 0.2471; 0.9977 0.7573 0.7471", "O": "0.2098 0.0686 0.3322; 0.2902 0.0686 0.0822; 0.6847 0.1646 0.1805; 0.1940 0.3219 0.0766; 0.2098 0.0686 0.8322; 0.2902 0.0686 0.5822; 0.6847 0.1646 0.6805; 0.8153 0.1646 0.4305; 0.1940 0.3219 0.5766; 0.3060 0.3219 0.3266; 0.6921 0.4203 0.4258; 0.8079 0.4203 0.1758; 0.1918 0.5790 0.3225; 0.3082 0.5790 0.0725; 0.6929 0.6773 0.1727; 0.1830 0.8351 0.0674; 0.8153 0.1646 0.9305; 0.3060 0.3219 0.8266; 0.6921 0.4203 0.9258; 0.8079 0.4203 0.6758; 0.1918 0.5790 0.8225; 0.3082 0.5790 0.5725; 0.6929 0.6773 0.6727; 0.8071 0.6773 0.4227; 0.1830 0.8351 0.5674; 0.3170 0.8351 0.3174; 0.7026 0.9331 0.4117; 0.7974 0.9331 0.1617; 0.8071 0.6773 0.9227; 0.3170 0.8351 0.8174; 0.7026 0.9331 0.9117; 0.7974 0.9331 0.6617"}}, "notes_on_the_results": {"doubts": ["In r²SCAN+rVV10, PBEsol and the LDA the cell is polar, so its permittivity may be a frozen ferroelectric's, and far from that at room temperature."]}, "run_times": ["a search with the learned potential PET-MAD (48 atoms): 108 s on 16 vCPUs (Intel Xeon).", "PBEsol relaxation in VASP, 4 runs (48 atoms): 1,300 to 2,815 s each on 32 vCPUs (AMD EPYC).", "PBEsol forces on displaced atoms in VASP, 39 runs (48 atoms): 822 to 2,426 s each on 32 vCPUs (AMD EPYC, Intel Xeon).", "r²SCAN+rVV10 relaxation in VASP (48 atoms): 5,433 s on 32 vCPUs (AMD EPYC).", "PBEsol permittivity and Born charges by perturbation theory in VASP, 2 runs (48 atoms): 16,607 to 17,644 s each on 32 vCPUs (AMD EPYC).", "r²SCAN+rVV10 forces on displaced atoms in VASP, 12 runs (48 atoms): 1,822 to 3,932 s each on 32 vCPUs (AMD EPYC, Intel Xeon).", "r²SCAN+rVV10 relaxation under constant forces in VASP, 2 runs (48 atoms): 4,549 to 4,868 s each on 32 vCPUs (AMD EPYC).", "r²SCAN+rVV10 levels on a fine mesh in VASP (48 atoms): 823 s on 32 vCPUs (AMD EPYC).", "PBEsol relaxation under constant forces in VASP, 2 runs (48 atoms): 1,655 to 1,889 s each on 32 vCPUs (AMD EPYC).", "PBEsol levels on a fine mesh in VASP, 2 runs (48 atoms): 244 to 414 s each on 32 vCPUs (AMD EPYC, Intel Xeon).", "LDA relaxation in VASP, 3 runs (48 atoms): 2,423 to 3,042 s each on 32 vCPUs (AMD EPYC).", "LDA forces on displaced atoms in VASP, 13 runs (48 atoms): 1,072 to 2,152 s each on 32 vCPUs (AMD EPYC, Intel Xeon).", "perturbation theory in VASP, with no result as it passed its time limit: 32,404 s on 32 vCPUs (AMD EPYC).", "LDA permittivity and Born charges by perturbation theory in VASP (48 atoms): 11,712 s on 32 vCPUs (AMD EPYC).", "LDA relaxation under constant forces in VASP, 2 runs (48 atoms): 2,050 to 2,111 s each on 32 vCPUs (AMD EPYC).", "LDA levels on a fine mesh in VASP (48 atoms): 438 s on 32 vCPUs (AMD EPYC).", "HSE06 single point in VASP (48 atoms): 2,828 s on 32 vCPUs (AMD EPYC).", "dielectric-dependent hybrid single point in VASP (48 atoms): 3,800 s on 32 vCPUs (AMD EPYC)."]}